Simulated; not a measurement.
{"about": "The threshold displacement energy is the least kinetic energy that one atom of a crystal has to be given for a defect to be left behind. It decides which ions and electrons damage the crystal in plasma etching, ion implantation and electron microscopy, and it depends strongly on the direction of the kick.", "case": "In, bonded to 4 As, in InGaAs2 (CuAu-ordered zinc blende structure), kicked in one direction (random direction 3, along [0.85 1 0.05], 36° from pointing at a bonded neighbour)", "series": ["Displacing In, bonded to 4 As, in InGaAs2 (CuAu-ordered zinc blende structure), as the kick's direction (indexed in pseudo-cubic axes) changes", "Displacing an atom A, bonded to 4 Z, in crystals AXZ2 of the CuAu-ordered zinc blende structure, with the kick's direction fixed (random direction 3, along [0.85 1 0.05], 36° from pointing at a bonded neighbour), as the crystal changes"], "method": "Born–Oppenheimer molecular dynamics in r²SCAN, in VASP (plane waves to 300 eV, the PAW files In_d_GW, Ga, As, one mean-value k-point, no spin, and Gaussian smearing of 0.1 eV), in a cell of 144 atoms at the lattice constants of r²SCAN. One atom of the relaxed crystal is given the kick, and our own velocity Verlet integrator moves the atoms on VASP's forces. Friction on the half of the atoms that lie farthest from the kick stands in for the rest of the crystal. A trajectory ends once every atom is back on a site of its own element, though not necessarily its first one, or once the damage has stopped changing. What is left is then relaxed, and counts as damage if an atom is still out of place and the cell lies over 0.5 eV above the perfect one. The kick is raised in strides of 20%, or more while no atom gets far, and the first stride that leaves damage is halved. Where an atom first went over 1.8 bonds and came back, at under two thirds of the threshold, the kicks 9.5% on either side are tried too. This ordered crystal stands in for the alloy in chips, which is random.", "limits": "The nuclei are classical and start at rest, with no thermal or zero-point motion, which would blur the threshold. The electrons stay in their lowest state without spin, so excited states and doping play no part. The cell as a whole is neutral, though a vacancy and an interstitial in it can take opposite charges. Damage counts as lasting if it's still there at the end, however small the barrier to its healing, so much of it may not survive at room temperature. A stronger kick doesn't always leave more damage, and a narrow window of damage can be missed between the kicks that were tried, or below them.", "tests_of_the_method": "The cell's size, the friction and the rules for ending a trajectory were tested without DFT, on 180 thresholds in eight classical models of Si, diamond, SiC, GaN, CdTe, quartz and MgO, against longer runs in cells of about 4,000 atoms with no friction, and with the damage relaxed in both. Of the thresholds for any damage, 60% were the same and 86% within 20%, but 8% differed by over a factor of 1.5, and those for a vacancy and an interstitial did about as well. In the same models a search in steps of 9.5% found a lower window of damage in a tenth of the cases, a median 30% lower. The PAW files' errors at short range are from two free atoms' energy in r²SCAN, in VASP at 400 eV, less that with all electrons, in PySCF. Of 24 relaxed vacancy–interstitial pairs that were drawn at random (in Al2O3, AlN, GaAs, Ge, MgO, Si3N4, SiC, SiGe, SiO2), and run for 0.5 ps at about 250 K, 24 lasted. ", "lab_check": "In tetrahedral semiconductors this method passed its check against measurements. It sets r²SCAN's least threshold for a vacancy and an interstitial, over 10 to 16 directions, against one study's least threshold for each atom, as measured by irradiation with electrons: Si in Si, 10.4 against 12.9 eV (−19%, Loferski and Rappaport, Phys. Rev. 111, 432 (1958)); Ge in Ge, 9.52 against 14.5 eV (−34%, Loferski and Rappaport, Phys. Rev. 111, 432 (1958)); C in diamond, 31.1 against 35 eV (−11%, Phys. Rev. B 14, 3690 (1976)); C in SiC (3C), 18 against 21 eV (−14%, Limoge, C. R. Physique 9, 370 (2008)); As in GaAs, 10.4 against 10 eV (+4%, Barry et al., IEEE Trans. Nucl. Sci. 37, 1726 (1990)); P in InP, 10.4 against 8 eV (+30%, Massarani and Bourgoin, Phys. Rev. B 34, 2470 (1986)); Ga in GaN, 23.7 against 19 eV (+25%, IEEE Trans. Nucl. Sci. (2002)). The median error is 19%, against a pass mark of 25%. Of the 13 pairs whose measured values differ by a factor of 1.5 or more, 11 are in the right order, against a mark of 80%, and the error in their log ratios is 32% of those ratios' size, against a mark of 50%. Our rule for an empty site was changed after InP's first results had been seen. That is 7 of the 14 atoms that were planned, and the rest were left out for their cost and their little use in chips. Indium in InP wasn't among them, as its two measurements disagree (3 to 4 eV, and 6.7), but our 10.4 eV is at least 55% over both, and with 6.7 the pairs' order would just miss its mark. Our damage may be among any element and has to last only a picosecond or less, whereas a measurement is put down to one element, and sees only defects that last far longer.", "crystal_in_r²SCAN": {"name": "InGaAs2 (CuAu-ordered zinc blende structure)", "axes_in_which_directions_are_indexed_Å": {"a": [4.153, 4.153, 0.0], "b": [-4.153, 4.153, 0.0], "c": [0.0, 0.0, 5.921]}, "volume_per_atom_Å³": 25.53, "masses_Da": {"In": 114.82, "Ga": 69.72, "As": 74.92}, "shortest_distance_between_the_supercell's_images_Å": 17.2, "the_struck_atom's_bonds_Å": {"As": [2.62, 2.62, 2.62, 2.62]}, "the_struck_atom's_Bader_charge": 0.78, "mean_Bader_charges": {"In": 0.78, "Ga": 0.68, "As": -0.73}}, "direction": {"name": "random direction 3, along [0.85 1 0.05], 36° from pointing at a bonded neighbour", "unit_vector": [-0.081, 0.996, 0.037], "atoms_near_its_line": [{"element": "As", "ahead_Å": 0.11, "aside_Å": 2.62}, {"element": "As", "ahead_Å": 2.13, "aside_Å": 1.53}, {"element": "In", "ahead_Å": 4.14, "aside_Å": 0.37}, {"element": "As", "ahead_Å": 4.25, "aside_Å": 2.47}]}, "threshold_displacement_energy_in_r²SCAN": {"for_any_lasting_damage": {"eV": 23.7, "between_eV": [22.6, 24.8]}, "for_a_vacancy_and_an_interstitial": {"eV": 53.8, "between_eV": [51.4, 56.3]}, "about": "Each is the middle of the two kicks that it lies between. The second needs an empty site: one that is left over when as many sites as possible are each given an atom of their own, within 0.8 of their shortest bond, or 0.65 for an atom of another element that has a nearer site. The second is usually sought up to three times the first, or 153 eV. The first also counts switched bonds and swapped atoms, if they cost over 0.5 eV. Either counts damage among any of the crystal's elements, and not only the struck one."}, "kicks_tried_in_r²SCAN": [{"kick_eV": 6.91, "outcome": "no damage: the crystal healed", "farthest_move_of_the_struck_atom_Å": 2.25, "most_kinetic_energy_of_another_atom_eV": 1.9, "fs": 397, "steps": 64, "drift_in_energy_as_percent_of_the_kick": 1.4}, {"kick_eV": 8.29, "outcome": "no damage: the crystal healed", "farthest_move_of_the_struck_atom_Å": 2.53, "most_kinetic_energy_of_another_atom_eV": 2.2, "fs": 462, "steps": 76, "drift_in_energy_as_percent_of_the_kick": 1.4}, {"kick_eV": 9.95, "outcome": "no damage: the crystal healed", "farthest_move_of_the_struck_atom_Å": 2.83, "most_kinetic_energy_of_another_atom_eV": 2.6, "fs": 537, "steps": 91, "drift_in_energy_as_percent_of_the_kick": 1.9}, {"kick_eV": 11.9, "outcome": "no damage: the crystal healed", "farthest_move_of_the_struck_atom_Å": 3.14, "most_kinetic_energy_of_another_atom_eV": 3.0, "fs": 582, "steps": 99, "drift_in_energy_as_percent_of_the_kick": 0.6}, {"kick_eV": 14.3, "outcome": "no damage: the crystal healed", "farthest_move_of_the_struck_atom_Å": 3.46, "most_kinetic_energy_of_another_atom_eV": 3.5, "fs": 673, "steps": 114, "drift_in_energy_as_percent_of_the_kick": 0.9}, {"kick_eV": 17.2, "outcome": "no damage: the crystal healed", "farthest_move_of_the_struck_atom_Å": 3.78, "most_kinetic_energy_of_another_atom_eV": 4.0, "fs": 794, "steps": 132, "drift_in_energy_as_percent_of_the_kick": 1.3}, {"kick_eV": 20.6, "outcome": "no damage: the crystal healed", "farthest_move_of_the_struck_atom_Å": 4.3, "most_kinetic_energy_of_another_atom_eV": 4.5, "fs": 1074, "steps": 169, "drift_in_energy_as_percent_of_the_kick": 2.0}, {"kick_eV": 22.6, "outcome": "no damage: the crystal healed as it was relaxed", "farthest_move_of_the_struck_atom_Å": 4.57, "most_kinetic_energy_of_another_atom_eV": 4.8, "fs": 975, "steps": 159, "drift_in_energy_as_percent_of_the_kick": 1.0}, {"kick_eV": 24.8, "outcome": "damage with no empty site (atoms between sites or sharing one: 1 As and 1 In)", "farthest_move_of_the_struck_atom_Å": 4.78, "most_kinetic_energy_of_another_atom_eV": 5.1, "stored_energy_eV": 3.15, "fs": 2102, "steps": 318, "drift_in_energy_as_percent_of_the_kick": 0.5}, {"kick_eV": 29.7, "outcome": "no damage: the crystal healed", "farthest_move_of_the_struck_atom_Å": 5.08, "most_kinetic_energy_of_another_atom_eV": 6.9, "fs": 1774, "steps": 280, "drift_in_energy_as_percent_of_the_kick": 1.7}, {"kick_eV": 35.7, "outcome": "no damage: the crystal healed, after 2 In atoms had changed places", "farthest_move_of_the_struck_atom_Å": 5.35, "most_kinetic_energy_of_another_atom_eV": 9.8, "fs": 1694, "steps": 278, "drift_in_energy_as_percent_of_the_kick": 1.2}, {"kick_eV": 42.8, "outcome": "no damage: the crystal healed", "farthest_move_of_the_struck_atom_Å": 5.49, "most_kinetic_energy_of_another_atom_eV": 13.7, "fs": 1122, "steps": 202, "drift_in_energy_as_percent_of_the_kick": 0.6}, {"kick_eV": 51.4, "outcome": "no damage: the crystal healed", "farthest_move_of_the_struck_atom_Å": 5.59, "most_kinetic_energy_of_another_atom_eV": 18.8, "fs": 1973, "steps": 323, "drift_in_energy_as_percent_of_the_kick": 1.0}, {"kick_eV": 56.3, "outcome": "damage (empty sites: 1 As; atoms between sites or sharing one: 1 As and 1 In)", "farthest_move_of_the_struck_atom_Å": 5.73, "most_kinetic_energy_of_another_atom_eV": 21.7, "stored_energy_eV": 5.53, "fs": 2254, "steps": 360, "drift_in_energy_as_percent_of_the_kick": 0.9}, {"kick_eV": 61.6, "outcome": "damage (empty sites: 1 As; atoms between sites or sharing one: 1 As and 1 Ga)", "farthest_move_of_the_struck_atom_Å": 5.78, "most_kinetic_energy_of_another_atom_eV": 25.3, "stored_energy_eV": 5.07, "fs": 1762, "steps": 292, "drift_in_energy_as_percent_of_the_kick": 0.6}], "course_of_the_weakest_damaging_kick_in_r²SCAN": {"kick_eV": 24.8, "columns": ["fs", "the struck atom's distance from its site, Å", "its kinetic energy, eV", "the cell's potential energy, eV"], "rows": [[6.5, 0.42, 23.99, 0.79], [10.06, 0.64, 22.78, 1.98], [15.63, 0.97, 19.83, 4.48], [23.77, 1.41, 16.04, 5.77], [32.65, 1.84, 13.98, 5.46], [51.01, 2.55, 7.0, 9.82], [76.37, 3.06, 3.93, 11.84], [110.86, 3.48, 1.87, 14.09], [167.51, 4.02, 0.56, 19.35], [252.87, 4.6, 0.29, 17.26], [371.35, 4.68, 0.09, 15.1], [559.67, 3.77, 0.27, 13.44], [834.69, 2.21, 1.01, 11.29], [1254.69, 1.84, 0.07, 8.65], [1877.19, 1.2, 0.19, 5.76]], "highest_potential_energy": {"eV": 19.41, "as_percent_of_the_kick": 78, "fs": 175.0, "the_struck_atom's_distance_from_its_site_Å": 4.08}, "most_kinetic_energy_of_another_atom": {"element": "As", "eV": 5.11, "fs": 35.0}, "closest_approaches_Å": {"As–As": 2.29, "As–Ga": 2.05, "As–In": 1.94, "Ga–Ga": 3.17, "Ga–In": 2.38, "In–In": 2.05}, "error_of_the_PAW_files_for_two_free_atoms_that_close_as_percent_of_the_kick": {"As–Ga": 0.1, "As–In": 0.0, "In–In": -0.2}}, "what_it_leaves_in_r²SCAN": {"kick_eV": 24.8, "the_struck_atom_ends": "between sites, 1.4 Å from its start", "empty_sites": [], "atoms_out_of_place": 2, "those_atoms": [{"atom": "another As (number 2)", "moved_Å": 1.56, "nearest_site": "As", "from_that_site_Å": 1.56, "neighbours_Å": [["In", 2.51], ["Ga", 2.55], ["As", 2.55], ["In", 2.68]]}, {"atom": "the struck In (number 0)", "moved_Å": 1.41, "nearest_site": "In", "from_that_site_Å": 1.41, "neighbours_Å": [["As", 2.51], ["As", 2.64], ["Ga", 2.67], ["As", 2.67], ["In", 3.46]]}], "atoms_that_took_a_like_atom's_site": 0, "stored_energy_eV": 3.15, "stored_as_percent_of_the_kick": 13}, "what_the_weakest_kick_that_empties_a_site_leaves_in_r²SCAN": {"kick_eV": 56.3, "the_struck_atom_ends": "on its own site, 0.2 Å from its start", "empty_sites": [{"element": "As", "from_the_struck_atom's_site_Å": 6.43}], "atoms_out_of_place": 2, "those_atoms": [{"atom": "another As (number 6)", "moved_Å": 4.18, "nearest_site": "In", "from_that_site_Å": 1.57, "from_the_nearest_empty_site_or_its_periodic_image_Å": 4.18, "shares_that_site_with_number": 12, "neighbours_Å": [["As", 2.42], ["As", 2.42], ["In", 2.51]]}, {"atom": "another In (number 12)", "moved_Å": 1.03, "nearest_site": "In", "from_that_site_Å": 1.03, "from_the_nearest_empty_site_or_its_periodic_image_Å": 5.73, "shares_that_site_with_number": 6, "neighbours_Å": [["As", 2.49], ["As", 2.51], ["As", 2.54]]}], "atoms_that_took_a_like_atom's_site": 0, "stored_energy_eV": 5.53, "stored_as_percent_of_the_kick": 10}, "energies_by_method": {"about": "Single points in VASP, without spin, on the r²SCAN structures from the kick of 24.8 eV, each less the perfect cell's energy in the same method. They show how far the methods agree on the energies behind the threshold, and aren't thresholds themselves.", "potential_energy_of_its_highest_frame": {"r²SCAN": {"eV": 19.41}, "PBEsol": {"eV": 16.63, "percent_over_r²SCAN": -14.3}, "RPBE": {"eV": 17.49, "percent_over_r²SCAN": -9.9}, "HSE06": {"eV": 19.77, "percent_over_r²SCAN": 1.9}, "with_other_settings": {"r²SCAN on four k-points": {"eV": 19.28, "percent_over_r²SCAN": -0.7}, "r²SCAN at 500 eV, with the PAW files In_d_GW, Ga_d_GW, As_GW": {"eV": 19.37, "percent_over_r²SCAN": -0.2}}, "the_methods_agree_on_its_sign": true}, "energy_stored_in_the_relaxed_damage": {"r²SCAN": {"eV": 3.15}, "PBEsol": {"eV": 2.77, "percent_over_r²SCAN": -12.1}, "RPBE": {"eV": 2.86, "percent_over_r²SCAN": -9.1}, "HSE06": {"eV": 3.21, "percent_over_r²SCAN": 2.1}, "with_other_settings": {"r²SCAN on four k-points": {"eV": 3.1, "percent_over_r²SCAN": -1.4}, "r²SCAN at 500 eV, with the PAW files In_d_GW, Ga_d_GW, As_GW": {"eV": 3.15, "percent_over_r²SCAN": 0.1}}, "the_methods_agree_on_its_sign": true}, "spin": "In r²SCAN, a start from parallel moments on the atoms around the damage finds no lower state with spin."}, "projectiles_from_r²SCAN's_threshold_for_any_damage": {"about": "The least energy with which each could hand a free atom of this element 23.7 eV, in one head-on collision. These aren't a real ion's thresholds: it loses energy on its way in and pushes on several atoms at once, but in a compound can hand on more by way of another element's atom.", "ions_eV": {"H": 687.0, "He": 182.0, "B": 75.3, "F": 48.6, "Ar": 30.9, "As": 24.8, "Xe": 23.8}, "electron_keV": 725.0}, "doubts": ["Some of these results are doubtful; see the notes after them."], "structures": {"about": "Lengths are in Å, positions are Cartesian, and atoms are counted from 0.", "primitive_cell": {"symbols": ["In", "Ga", "As", "As"], "cell": [[4.1531, 0.0, 0.0], [0.0, 4.1531, 0.0], [0.0, 0.0, 5.9211]], "positions": [[0.0, 0.0, 0.0], [2.0765, 2.0765, 2.9606], [0.0, 2.0765, 1.5979], [2.0765, 0.0, 4.3232]]}, "struck_atom_of_the_primitive_cell": 0, "supercell_in_primitive_vectors": [[3, 0, 2], [0, 3, 2], [-3, 0, 2]], "struck_atom_of_the_supercell": {"number": 0, "starts_at": [-8.306, 0.0, 11.842]}, "supercell_after_the_kick_of_24.8_eV": {"symbols": ["In", "Ga", "As", "As", "In", "Ga", "As", "As", "In", "Ga", "As", "As", "In", "Ga", "As", "As", "In", "Ga", "As", "As", "In", "Ga", "As", "As", "In", "Ga", "As", "As", "In", "Ga", "As", "As", "In", "Ga", "As", "As", "In", "Ga", "As", "As", "In", "Ga", "As", "As", "In", "Ga", "As", "As", "In", "Ga", "As", "As", "In", "Ga", "As", "As", "In", "Ga", "As", "As", "In", "Ga", "As", "As", "In", "Ga", "As", "As", "In", "Ga", "As", "As", "In", "Ga", "As", "As", "In", "Ga", "As", "As", "In", "Ga", "As", "As", "In", "Ga", "As", "As", "In", "Ga", "As", "As", "In", "Ga", "As", "As", "In", "Ga", "As", "As", "In", "Ga", "As", "As", "In", "Ga", "As", "As", "In", "Ga", "As", "As", "In", "Ga", "As", "As", "In", "Ga", "As", "As", "In", "Ga", "As", "As", "In", "Ga", "As", "As", "In", "Ga", "As", "As", "In", "Ga", "As", "As", "In", "Ga", "As", "As", "In", "Ga", "As", "As"], "cell": [[12.4592, 0.0, 11.8422], [0.0, 12.4592, 11.8422], [-12.4592, 0.0, 11.8422]], "positions": [[-7.31, 0.33, 12.78], [-6.03, 1.75, 14.64], [-9.4, 1.68, 12.39], [-6.11, -0.12, 16.27], [-8.47, 4.09, 11.67], [-6.25, 6.12, 14.77], [-8.34, 6.1, 13.4], [-6.26, 3.94, 15.98], [-8.3, 4.09, 17.64], [-6.24, 6.2, 20.68], [-8.31, 6.18, 19.29], [-6.25, 4.15, 22.08], [-8.3, 8.32, 17.79], [-6.2, 10.39, 20.81], [-8.26, 10.41, 19.43], [-6.2, 8.27, 22.09], [-4.17, -0.02, 5.94], [-2.07, 2.07, 8.87], [-4.18, 2.05, 7.55], [-1.98, -0.03, 10.19], [-4.02, -0.03, 11.78], [-1.93, 2.08, 14.82], [-3.91, 2.02, 13.43], [-2.04, 0.0, 16.19], [-4.06, -0.05, 17.86], [-2.11, 2.11, 20.71], [-4.17, 2.09, 19.35], [-2.18, 0.01, 22.05], [-4.14, 4.12, 11.87], [-2.08, 6.24, 14.79], [-4.16, 6.22, 13.43], [-2.07, 4.17, 16.15], [-4.22, 4.09, 17.66], [-2.12, 6.24, 20.67], [-4.19, 6.18, 19.29], [-2.13, 4.18, 22.06], [-4.15, 8.3, 11.84], [-2.08, 10.41, 14.78], [-4.16, 10.38, 13.43], [-2.11, 8.33, 16.14], [-4.18, 8.29, 17.74], [-2.05, 10.36, 20.68], [-4.16, 10.36, 19.37], [-2.09, 8.3, 22.06], [-4.13, 8.31, 23.7], [-2.06, 10.38, 26.66], [-4.13, 10.38, 25.3], [-2.03, 8.33, 28.07], [-0.19, 0.05, 0.02], [1.79, 1.97, 2.73], [-0.34, 2.13, 1.58], [2.1, 0.04, 4.26], [0.02, 0.04, 5.88], [2.08, 2.11, 8.87], [0.01, 2.1, 7.5], [2.09, 0.03, 10.23], [0.05, -0.01, 11.85], [2.12, 2.07, 14.82], [0.1, 2.07, 13.44], [2.1, -0.01, 16.18], [0.03, -0.01, 17.78], [1.97, 2.24, 20.7], [-0.06, 2.11, 19.32], [2.0, 0.38, 22.32], [0.04, 4.15, 5.86], [2.11, 6.24, 8.86], [0.03, 6.22, 7.51], [2.08, 4.18, 10.25], [0.01, 4.16, 11.85], [2.1, 6.22, 14.81], [0.01, 6.23, 13.45], [2.09, 4.15, 16.18], [-0.01, 4.2, 17.74], [2.0, 6.37, 20.64], [-0.06, 6.3, 19.29], [1.92, 4.34, 21.97], [-0.08, 4.2, 23.67], [2.06, 6.2, 26.63], [-0.03, 6.26, 25.29], [2.08, 4.05, 27.86], [0.03, 8.32, 11.88], [2.13, 10.41, 14.79], [0.02, 10.42, 13.44], [2.1, 8.32, 16.14], [-0.01, 8.36, 17.69], [2.09, 10.43, 20.7], [0.03, 10.4, 19.31], [2.06, 8.37, 22.08], [-0.02, 8.32, 23.67], [2.09, 10.37, 26.65], [0.01, 10.38, 25.29], [2.09, 8.29, 28.02], [0.06, 8.36, 29.69], [2.2, 10.46, 32.73], [0.09, 10.46, 31.34], [2.13, 8.32, 33.98], [4.19, 0.03, 5.88], [6.21, 2.08, 8.87], [4.15, 2.09, 7.49], [6.2, 0.0, 10.23], [4.15, -0.03, 11.85], [6.17, 2.05, 14.83], [4.15, 2.06, 13.43], [6.21, -0.04, 16.18], [4.16, 0.02, 17.81], [6.22, 2.04, 20.79], [4.12, 2.09, 19.42], [6.22, 0.0, 22.2], [4.15, 4.16, 11.85], [6.24, 6.18, 14.83], [4.17, 6.24, 13.45], [6.22, 4.11, 16.2], [4.15, 4.15, 17.8], [6.21, 6.22, 20.77], [4.14, 6.25, 19.38], [6.21, 4.12, 22.14], [4.22, 8.35, 11.88], [6.29, 10.26, 14.92], [4.27, 10.41, 13.51], [6.29, 8.2, 16.24], [4.16, 8.31, 17.76], [6.23, 10.38, 20.72], [4.16, 10.4, 19.33], [6.22, 8.31, 22.1], [4.14, 8.24, 23.68], [6.22, 10.34, 26.65], [4.15, 10.33, 25.27], [6.2, 8.24, 27.98], [8.25, 0.0, 11.85], [10.18, 2.12, 14.86], [8.19, 2.09, 13.44], [10.36, 0.01, 16.17], [8.27, 4.17, 11.85], [10.38, 6.25, 14.85], [8.32, 6.24, 13.46], [10.34, 4.18, 16.22], [8.28, 4.14, 17.82], [10.41, 6.2, 20.74], [8.31, 6.2, 19.43], [10.39, 4.13, 22.1], [8.35, 8.26, 17.83], [10.41, 10.35, 20.77], [8.35, 10.33, 19.42], [10.42, 8.28, 22.12]]}}, "notes_on_the_results": {"doubts": ["At 56.3 eV the atoms were still rearranging when the time ran out.", "The damage at 24.8 eV lies in a narrow window, since the next stronger kick that was tried, 29.7 eV, left none."]}, "run_times": ["r²SCAN relaxation of the crystal's own cell in VASP (4 atoms): 435 s on 16 vCPUs (Intel Xeon).", "r²SCAN relaxation in VASP (144 atoms): 983 s on 32 vCPUs (AMD EPYC).", "a leg of a r²SCAN trajectory in VASP, 94 runs (144 atoms): 605 to 5,277 s each on 32 vCPUs (AMD EPYC, Intel Xeon).", "r²SCAN relaxation after a trajectory, in VASP, 4 runs (144 atoms): 1,220 to 2,564 s each on 32 vCPUs (AMD EPYC, Intel Xeon).", "single points in VASP (r²SCAN, PBEsol, RPBE), 3 runs (144 atoms): 448 to 611 s each on 32 vCPUs (AMD EPYC, Intel Xeon).", "single point in VASP (r²SCAN), 7 runs (144 atoms): 702 to 1,579 s each on 32 vCPUs (AMD EPYC, Intel Xeon).", "single points in VASP (r²SCAN, HSE06), 3 runs (144 atoms): 8,226 to 11,440 s each on 32 vCPUs (AMD EPYC).", "r²SCAN single point in VASP, with Bader's charges by critic2 (144 atoms): 457 s on 32 vCPUs (Intel Xeon)."]}